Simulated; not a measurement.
{"formula": "GeNb3(PO4)6", "space_group": "R3", "property": "relaxed structure and formation energy", "method": {"name": "r²SCAN", "program": "dft", "known_error": "On oxides and halides in our tests, it missed measured formation enthalpies by 0.07 eV per atom and volumes by 1% on average. Its competing phases and elements may have used any of our builds. Put on one zero, their energies agreed within 0.13 meV per atom in nine of ten, but about one magnetic run in fifty ended in another state."}, "notes": ["The hull is built from a list of measured and predicted phases of these elements, in the same method. Most of those were relaxed by a learned potential and then loosely by DFT, which in a few left the potential's cell as it was.", "In our tests the cohesive energies of 22 transition metals missed by 0.4 eV per atom on average, and a compound carries its elements' errors in proportion.", "A label such as Nb1 counts that element's sites, in the structure's order.", "Our list of phases has no other structure of this formula, so none was compared.", "r²SCAN can choose the wrong magnetic order, or give one to a crystal that really has none."], "caution": "Some of these results are doubtful; see the notes after them.", "structure": {"cell": {"a": 8.596, "c": 21.894}, "sites": [["Ge", "3a", 0, 0, -0.0011], ["Nb", "3a", 0, 0, 0.2159], ["Nb", "3a", 0, 0, 0.4968], ["Nb", "3a", 0, 0, 0.7125], ["P", "9b", 0.0088, 0.2797, 0.1017], ["P", "9b", 0.0162, 0.7171, 0.6063], ["O", "9b", -0.0038, 0.8069, 0.2637], ["O", "9b", 0.0489, 0.2173, 0.7607], ["O", "9b", 0.0299, 0.8255, 0.5487], ["O", "9b", 0.0571, 0.2018, 0.0472], ["O", "9b", 0.1604, 0.7018, 0.3275], ["O", "9b", 0.164, 0.4719, 0.1101], ["O", "9b", 0.1565, 0.4816, 0.8275], ["O", "9b", 0.1934, 0.7216, 0.6146]], "relaxed_in": "r²SCAN", "before_relaxation": {"source": "a guess, made by putting other elements into another crystal's structure, and relaxing or resizing it with learned potentials", "space_group": "R3", "cell": {"a": 8.58, "c": 22.129}, "sites": [["Ge", "3a", 0, 0, 0], ["Nb", "3a", 0, 0, 0.2154], ["Nb", "3a", 0, 0, 0.4982], ["Nb", "3a", 0, 0, 0.7125], ["P", "9b", 0.006, 0.2769, 0.1025], ["P", "9b", 0.017, 0.7203, 0.6063], ["O", "9b", 0.0102, 0.8127, 0.2624], ["O", "9b", 0.038, 0.2101, 0.7589], ["O", "9b", 0.0424, 0.8361, 0.5503], ["O", "9b", 0.0542, 0.2017, 0.0479], ["O", "9b", 0.1648, 0.6996, 0.3268], ["O", "9b", 0.1663, 0.4655, 0.1138], ["O", "9b", 0.1689, 0.4714, 0.8264], ["O", "9b", 0.1891, 0.7156, 0.616]]}}, "values": {"formation_energy_eV_per_atom": -2.495, "energy_above_hull_meV_per_atom": 1, "cohesive_energy_eV_per_atom": 5.78, "band_gap_eV": 0.12, "gap_is_direct": true, "least_direct_gap_eV": 0.12, "density_g_per_cm3": 3.28, "volume_Å3_per_atom": 13.74, "magnetic_order": "ferromagnetic", "kind_of_order_is_decided_in_this_method": true, "net_moment_μB_per_formula_unit": 1.0, "dimensions_of_bonding": 3, "is_polar": true, "nearest_neighbours_Å": {"P–O": 1.52, "Ge–O": 1.87, "Nb–O": 1.95}, "neighbours": {"Ge": "6 O (3 at 1.87 and 3 at 1.88 Å) [GeO₆ octahedron]", "Nb1 and Nb2": "6 O at 1.95 to 2.00 Å [NbO₆ octahedron, angles 86 to 94°]", "Nb3": "6 O (3 at 2.00 and 3 at 2.01 Å) [NbO₆ octahedron, angles 85 to 95°]", "P1 and P2": "4 O at 1.52 to 1.55 Å", "O1, O2, O3, O5, O6 and O7": "1 P at 1.52 to 1.55 Å and 1 Nb at 1.95 to 2.01 Å (P–O–Nb 150 to 159°)", "O4 and O8": "1 P at 1.52 Å and 1 Ge at 1.87 to 1.88 Å (P–O–Ge 146 to 148°)"}, "lowest_mixture_of_other_formulas": [{"formula": "Nb2(PO4)3", "space_group": "R-3c", "share_of_atoms": 0.5, "formation_energy_eV_per_atom": -2.595, "structure_is_from": "the Materials Project"}, {"formula": "GeNb(PO4)3", "space_group": "R3c", "share_of_atoms": 0.5, "formation_energy_eV_per_atom": -2.396, "structure_is_from": "the Materials Project"}], "energy_above_that_mixture_meV_per_atom": 1}, "notes_on_the_results": {"notes": ["DFT reaches this structure both by itself and after a learned potential has taken the relaxation's first steps. No distortion of lower symmetry was looked for, except any that an order of spins or orbitals brings, so the crystal may be unstable against one.", "Through its 6 O, Ge shares corners with 6 P. Through its 6 O, each Nb shares corners with 6 P. Through its 4 O, each P shares corners with 1 Ge and 3 Nb.", "The formation energy is relative to diamond Ge, bcc Nb, black P (measured enthalpies usually start from red P or else from white P, which lies higher) and O₂ molecules.", "The relaxed crystal is itself among the listed phases, one built by analogy with a form of Nb₃SbP₆O₂₄.", "The band gap is direct, at a point near k = (0.17, 0.06, 0). Both edges of the gap belong to the majority spin. Here k is in the reciprocal axes of the conventional cell.", "Without a U, the gap in r²SCAN of a compound with moments on an open d shell can be several times too narrow."]}, "run_times": {"relaxation_and_ground_state": ["The learned potential PET-MAD, first guess at the structure, which DFT may not use (34 atoms): 20 s on 4 vCPUs (AMD EPYC).", "r²SCAN single point, 16 runs: from 15 s (34 atoms, 3×3×3 k-mesh, spin-polarised, light settings) to 2.0 min (68 atoms, 60 k-points, spin-polarised) on 16 vCPUs (AMD EPYC), summing to 10 min.", "r²SCAN single point (34 atoms, 3×3×3 k-mesh, light settings): 23 s on 4 vCPUs (AMD EPYC).", "r²SCAN relaxation, 4 runs (34 atoms): from 21 s (98 k-points, 2 steps) to 2.1 min (98 k-points, spin-polarised, 10 steps) on 16 vCPUs (AMD EPYC), summing to 3.9 min.", "r²SCAN single point with band energies, 2 runs (34 atoms, 98 k-points, spin-polarised): 72 s (bands at 29 k-points) and 96 s (bands at 70 k-points) on 16 vCPUs (AMD EPYC).", "Together these used 4.6 vCPU-hours."]}}